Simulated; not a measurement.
{"formula": "Y2PtAl6Ge4", "space_group": "R-3m", "property": "relaxed structure and formation energy", "method": {"name": "r²SCAN", "program": "dft", "known_error": "On alloys and other crystals with few anions or none in our tests, it missed measured formation enthalpies by 0.05 eV per atom and volumes by 1.5% on average. Its competing phases and elements may have used one too. Put on one zero, their energies agreed within 0.13 meV per atom in nine of ten, but about one magnetic run in fifty ended in another state."}, "notes": ["A learned potential took the relaxation's first steps, and DFT finished it. No distortion of lower symmetry was looked for, except any that an order of spins or orbitals brings, so the crystal may be unstable against one.", "The values with spin–orbit coupling rest on a further run, with no atom moved. All the others leave it out.", "The hull is built from a list of measured and predicted phases of these elements, in the same method. Most of those were relaxed by a learned potential and then loosely by DFT, which in a few left the potential's cell as it was.", "In our tests the cohesive energies of 22 transition metals missed by 0.4 eV per atom on average, and a compound carries its elements' errors in proportion.", "The states at the Fermi level are averaged over about 0.1 eV.", "A label such as Al1 counts that element's sites, in the structure's order.", "The formation energy is relative to hcp Y (ferromagnetic in r²SCAN, unlike the real metal; the moments lower that metal by about 40 meV per Y atom), fcc Pt, fcc Al and diamond Ge.", "Our list of phases has no other structure of this formula, so none was compared."], "values": {"formation_energy_eV_per_atom": -0.648, "energy_above_hull_meV_per_atom": 0, "cohesive_energy_eV_per_atom": 4.57, "band_gap_eV": 0.0, "states_at_fermi_level_per_eV_per_atom": 0.2, "unenhanced_sommerfeld_coefficient_mJ_per_K2_per_mol_of_atoms": 0.48, "density_g_per_cm3": 5.29, "volume_Å3_per_atom": 19.93, "magnetic_order": "none", "formation_energy_with_spin_orbit_eV_per_atom": -0.649, "band_gap_with_spin_orbit_eV": 0.0, "states_at_fermi_level_with_spin_orbit_per_eV_per_atom": 0.2, "dimensions_of_bonding": 3, "is_polar": false, "nearest_neighbours_Å": {"Al–Ge": 2.51, "Pt–Al": 2.51, "Y–Ge": 2.95}, "neighbours": {"Y": "6 Ge (3 at 2.95 and 3 at 3.00 Å) and 6 Al (3 at 3.47 and 3 at 3.57 Å)", "Pt": "8 Al (2 at 2.51 and 6 at 2.52 Å) [cube]", "Al1": "1 Pt at 2.51 Å, 3 Ge at 2.59 Å and 3 Al at 2.99 Å", "Al2": "4 Ge (3 at 2.51 and 1 at 2.56 Å), 3 Al at 3.04 Å and 3 Y at 3.47 Å", "Al3": "3 Pt at 2.52 Å, 1 Ge at 2.71 Å and 6 Al (3 at 2.83 and 3 at 2.99 Å)", "Ge1": "4 Al (3 at 2.51 and 1 at 2.56 Å) and 3 Y at 3.00 Å", "Ge2": "4 Al (3 at 2.59 and 1 at 2.71 Å) and 3 Y at 2.95 Å"}, "lowest_mixture_of_other_formulas": [{"formula": "YPtAl4Ge2", "space_group": "R-3m", "share_of_atoms": 0.615, "formation_energy_eV_per_atom": -0.745, "structure_is_by_analogy": true}, {"formula": "YAl2Ge2", "space_group": "P-3m1", "share_of_atoms": 0.385, "formation_energy_eV_per_atom": -0.485, "structure_is_from": "the Materials Project"}], "energy_above_that_mixture_meV_per_atom": -3}, "structure": {"cell": {"a": 4.179, "c": 51.388}, "sites": [["Y", "6c", 0, 0, 0.4333], ["Pt", "3a", 0, 0, 0], ["Al", "6c", 0, 0, 0.0488], ["Al", "6c", 0, 0, 0.1847], ["Al", "6c", 0, 0, 0.3189], ["Ge", "6c", 0, 0, 0.1348], ["Ge", "6c", 0, 0, 0.2662]], "relaxed_in": "r²SCAN", "before_relaxation": {"source": "a guess, made by putting other elements into another crystal's structure, and relaxing or resizing it with learned potentials", "space_group": "R-3m", "cell": {"a": 4.182, "c": 51.417}, "sites": [["Y", "6c", 0, 0, 0.433], ["Pt", "3a", 0, 0, 0], ["Al", "6c", 0, 0, 0.049], ["Al", "6c", 0, 0, 0.1851], ["Al", "6c", 0, 0, 0.3188], ["Ge", "6c", 0, 0, 0.1346], ["Ge", "6c", 0, 0, 0.2662]]}}, "notes_on_the_results": {"notes": ["The relaxed crystal is itself among the listed phases, one built by analogy with a form of Tb₂PtAl₆Si₄.", "No moments survive from a start with parallel spins."]}, "run_times": {"relaxation_and_ground_state": ["The learned potential PET-MAD, first guess at the structure, which DFT may not use (13 atoms): 10 s on 4 vCPUs (Intel Xeon).", "r²SCAN single point, 4 runs (13 atoms): from 7 s (169 k-points, light settings) to 22 s (361 k-points) on 4 vCPUs (AMD EPYC), summing to 58 s.", "r²SCAN relaxation (13 atoms, 196 k-points, 5 steps): 7 s on 16 vCPUs (AMD EPYC).", "r²SCAN single point with band energies (13 atoms, 200 k-points, bands at 111 k-points): 16 s on 16 vCPUs (AMD EPYC).", "r²SCAN single point with density of states (13 atoms, 100 k-points, 800-point k-mesh for the density of states): 8 s on 16 vCPUs (AMD EPYC).", "r²SCAN+SOC single point with density of states (13 atoms, 100 k-points, 800-point k-mesh for the density of states): 28 s on 16 vCPUs (AMD EPYC).", "Together these used 20 vCPU-minutes."]}}